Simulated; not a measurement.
{"formula": "TiP3O9", "space_group": "Cc", "property": "magnetic ground state among collinear orders", "method": {"name": "r²SCAN+U (U = 1.4 eV on Ti)", "program": "dft", "known_error": "On oxides and halides with a U in our tests, it told rightly whether a magnet has a net moment or is an antiferromagnet in 158 of 184, missed measured ordered moments by 0.3 μB on average, and gave an order to 10 of 11 that really have none. Its competing phases and elements may have used one too. Put on one zero, their energies agreed within 0.13 meV per atom in nine of ten, but about one magnetic run in fifty ended in another state."}, "notes": ["The moments are spins alone, and a site's is that within a sphere whose radius is about 0.4 of its atom's shortest bond.", "A label such as Ti1 counts that element's sites, in the structure's order.", "A U can give moments to a compound with one d electron that really has none, as it does the metal SrVO₃, and VO₂, whose ions really pair."], "caution": "Some of these results are doubtful; see the notes after them.", "values": {"magnetic_order": "ferromagnetic", "kind_of_order_is_decided_in_this_method": false, "net_moment_μB_per_formula_unit": 1.0, "magnetisation_T": 0.07, "site_moments_μB": {"Ti1": 0.74, "Ti2": 0.73, "Ti3": 0.74}, "list_of_orders": [{"order": "parallel spins", "energy_meV_per_magnetic_atom": 0}, {"order": "spins opposed in none of the Ti1–Ti2 pairs at 5.36 Å, all of the Ti3–Ti3 pairs at 5.38 Å, all of the Ti1–Ti3 pairs at 5.62 Å and none of the Ti1–Ti1 pairs at 5.70 Å", "energy_meV_per_magnetic_atom": 0.1}, {"order": "spins opposed in none of the Ti1–Ti2 pairs at 5.36 Å, none of the Ti3–Ti3 pairs at 5.38 Å, none of the Ti1–Ti3 pairs at 5.62 Å and all of the Ti1–Ti1 pairs at 5.70 Å", "energy_meV_per_magnetic_atom": 0.1}, {"order": "spins opposed in all of the Ti1–Ti2 pairs at 5.36 Å, all of the Ti3–Ti3 pairs at 5.38 Å, none of the Ti1–Ti3 pairs at 5.62 Å and none of the Ti1–Ti1 pairs at 5.70 Å", "energy_meV_per_magnetic_atom": 0.3}]}, "structure": {"cell": {"a": 13.373, "b": 19.452, "c": 9.581, "beta": 127.24}, "sites": [["Ti", "4a", 0, 0.0794, 0], ["Ti", "4a", 0.0022, 0.4113, 0.0009], ["Ti", "4a", 0.4799, 0.2551, 0.9629], ["P", "4a", 0.1298, 0.1974, 0.3011], ["P", "4a", 0.1307, 0.1368, 0.8105], ["P", "4a", 0.1486, 0.4723, 0.8403], ["P", "4a", 0.2232, 0.3571, 0.7055], ["P", "4a", 0.2536, 0.3112, 0.2551], ["P", "4a", 0.2638, 0.0224, 0.7731], ["P", "4a", 0.3416, 0.1361, 0.6464], ["P", "4a", 0.3492, 0.1975, 0.1489], ["P", "4a", 0.3612, 0.468, 0.6774], ["O", "4a", 0.0205, 0.219, 0.2947], ["O", "4a", 0.0349, 0.1062, 0.8243], ["O", "4a", 0.0536, 0.4626, 0.8734], ["O", "4a", 0.0856, 0.1696, 0.6413], ["O", "4a", 0.101, 0.165, 0.1395], ["O", "4a", 0.1254, 0.311, 0.5643], ["O", "4a", 0.1285, 0.4705, 0.2236], ["O", "4a", 0.133, 0.3337, 0.0888], ["O", "4a", 0.148, 0.0141, 0.1291], ["O", "4a", 0.1588, 0.4011, 0.7701], ["O", "4a", 0.2118, 0.1455, 0.4594], ["O", "4a", 0.2147, 0.1907, 0.9633], ["O", "4a", 0.2265, 0.2594, 0.3583], ["O", "4a", 0.2328, 0.08, 0.8589], ["O", "4a", 0.2562, 0.4101, 0.6121], ["O", "4a", 0.2836, 0.4767, 0.0248], ["O", "4a", 0.3208, 0.0615, 0.6903], ["O", "4a", 0.3322, 0.2688, 0.2119], ["O", "4a", 0.3395, 0.3254, 0.861], ["O", "4a", 0.3413, 0.3646, 0.3828], ["O", "4a", 0.3554, 0.1862, 0.7742], ["O", "4a", 0.3671, 0.0175, 0.4247], ["O", "4a", 0.37, 0.1416, 0.2698], ["O", "4a", 0.3949, 0.4971, 0.8446], ["O", "4a", 0.4456, 0.1337, 0.6301], ["O", "4a", 0.4479, 0.2091, 0.125], ["O", "4a", 0.4664, 0.4418, 0.6792]], "relaxed_in": "r²SCAN+U (U = 1.4 eV on Ti)", "starting_structure": "a measured one from the Crystallography Open Database"}, "ground_state": {"method": "r²SCAN+U", "program": "dft", "energy_above_hull_meV_per_atom": 0}, "notes_on_the_results": {"notes": ["By their coarse meshes of k-points, the list's energies can be several meV off.", "The lowest orders that were compared lie within 1 meV per magnetic atom of each other, so in this method the crystal would order only below about 10 K, if at all, unless other pairs of spins couple more strongly.", "The magnetic order is undecided, since the lowest states are too close to rank with confidence. One of them has opposed spins and no net moment, and the values are for another.", "This is the lowest state found from 31 collinear starts. The list's distances and energies, per Ti, are from rougher runs with fewer k-points, on the structure relaxed from parallel spins. With the full k-points, and relaxed only where that promised a gain, the best other state lies 0.1 meV per Ti higher. The gap depends on the order: in r²SCAN+U and on the same k-points, another state, with opposed spins and no net moment, has a gap that is 0.05 eV wider. In the rougher runs, an opposed order at +0.3 meV per Ti has a gap in r²SCAN+U that is 0.11 eV wider than parallel spins'. The list leaves out further states, from +0.1 up.", "The electrons with a U may settle in several states, and this is the lowest that a search found in this cell."]}}